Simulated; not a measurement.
{"formula": "RbAgMgS2", "space_group": "Cmme", "property": "relaxed structure and formation energy", "method": {"name": "r²SCAN+rVV10", "program": "dft"}, "notes": ["A learned potential took the relaxation's first steps, and DFT finished it. No distortion of lower symmetry was looked for, except any that an order of spins or orbitals brings, so the crystal may be unstable against one.", "The hull is built from a list of measured and predicted phases of these elements, in the same method. Most of those were relaxed by a learned potential and then loosely by DFT, which in a few left the potential's cell as it was.", "In our tests the cohesive energies of 22 transition metals missed by 0.4 eV per atom on average, and a compound carries its elements' errors in proportion.", "The formation energy is relative to bcc Rb, fcc Ag, hcp Mg and orthorhombic S₈.", "Our list of phases has no other structure of this formula, so none was compared.", "r²SCAN+rVV10 puts Cu's and Ag's filled d levels too high, so such a compound's gap is typically 0.6 to 1.1 eV too narrow, and can close."], "values": {"formation_energy_eV_per_atom": -1.158, "energy_above_hull_meV_per_atom": 4, "cohesive_energy_eV_per_atom": 3.55, "band_gap_eV": 2.63, "gap_is_direct": false, "least_direct_gap_eV": 2.64, "density_g_per_cm3": 3.7, "volume_Å3_per_atom": 25.3, "magnetic_order": "none", "dimensions_of_bonding": 3, "is_polar": false, "nearest_neighbours_Å": {"Ag–S": 2.36, "Mg–S": 2.46, "Rb–S": 3.42}, "neighbours": {"Rb": "8 S (2 at 3.42, 4 at 3.63 and 2 at 3.74 Å) and 2 Ag at 3.71 Å [RbS₈ cube]", "Ag": "2 S at 2.36 Å (180° apart) and 2 Ag at 3.05 Å", "Mg": "4 S at 2.46 Å [MgS₄ tetrahedron, angles 104 to 121°]", "S": "1 Ag at 2.36 Å, 2 Mg at 2.46 Å and 4 Rb (1 at 3.42, 2 at 3.63 and 1 at 3.74 Å)"}, "shortest_distances_of_other_pairs_Å": {"Mg–Mg": 3.05, "Ag–Mg": 3.38}, "lowest_mixture_of_other_formulas": [{"formula": "Rb2Ag4S3", "space_group": "C2/m", "share_of_atoms": 0.45, "formation_energy_eV_per_atom": -0.6, "structure_is_from": "the Materials Project"}, {"formula": "Rb2Mg3S4", "space_group": "Ibam", "share_of_atoms": 0.45, "formation_energy_eV_per_atom": -1.604, "structure_is_by_analogy": true}, {"formula": "MgS", "space_group": "Fm-3m", "share_of_atoms": 0.1, "formation_energy_eV_per_atom": -1.699, "structure_is_from": "the Materials Project"}], "energy_above_that_mixture_meV_per_atom": 4}, "structure": {"cell": {"a": 6.096, "b": 13.746, "c": 6.038}, "sites": [["Rb", "4g", 0, 0.25, 0.2318], ["Ag", "4c", 0, 0, 0], ["Mg", "4b", 0.25, 0, 0.5], ["S", "8m", 0, 0.1101, 0.6997]], "relaxed_in": "r²SCAN+rVV10", "before_relaxation": {"source": "a calculated one from the Alexandria database", "space_group": "Cmme", "cell": {"a": 6.25, "b": 14.078, "c": 6.129}, "sites": [["Rb", "4g", 0, 0.25, 0.2405], ["Ag", "4c", 0, 0, 0], ["Mg", "4b", 0.25, 0, 0.5], ["S", "8m", 0, 0.107, 0.6981]]}}, "notes_on_the_results": {"notes": ["Through its 4 S, Mg shares edges with 2 Mg. That count leaves out Rb and Ag.", "The relaxed crystal is itself among the listed phases, one from Alexandria.", "No moments survive from a start with parallel spins.", "The band gap is indirect, from Γ to a point near k = (0, 0, 0.07). At their nearest, the two edges' k-points lie 0.08 Å⁻¹ apart. The least direct gap lies at Γ. Here k is in the reciprocal axes of the conventional cell."], "on_the_method": {"known_error": "On compounds with a large volume per atom in our tests, it missed measured formation enthalpies by 0.06 eV per atom and volumes by 1.7% on average. Its competing phases and elements may have used any of our builds. Put on one zero, their energies agreed within 0.13 meV per atom in nine of ten, but about one magnetic run in fifty ended in another state."}}, "run_times": {"relaxation_and_ground_state": ["The learned potential PET-MAD, first guess at the structure, which DFT may not use (10 atoms): 13 s on 4 vCPUs (AMD EPYC).", "r²SCAN+rVV10 single point, 2 runs (10 atoms): 16 s (36 k-points, spin-polarised) and 18 s (144 k-points) on 4 vCPUs (Intel Xeon).", "r²SCAN+rVV10 relaxation (10 atoms, 36 k-points, 6 steps): 21 s on 4 vCPUs (Intel Xeon).", "r²SCAN+rVV10 single point with band energies (10 atoms, 36 k-points, bands at 63 k-points): 6 s on 16 vCPUs (Intel Xeon).", "r²SCAN+rVV10 single point with band energies, 2 runs (10 atoms, 36 k-points): 12 s (bands at 4 k-points) and 12 s (bands at 7 k-points) on 4 vCPUs (Intel Xeon).", "Together these used 7.7 vCPU-minutes."]}}